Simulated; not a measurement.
{"formula": "YCrI6", "space_group": "C2", "property": "one free layer's structure and bands, and the energy to peel it off the crystal", "method": {"name": "r²SCAN+U+rVV10 (U = 1 eV on Cr), with HSE06 for the gap that is marked so", "program": "dft", "known_error": "Layers with moments or a Hubbard U are all but untested against measurement, and in our tests of r²SCAN+rVV10 on others its exfoliation energies lay within the wide scatter of measurements for three crystals and 35% under the one measurement for a fourth, the gaps of 11 monolayers were on average a fifth narrower than tunnelling spectra give on a substrate (which itself narrows them), and the ionisation energies of three dichalcogenides were within 0.15 eV of the usual values on a substrate, so that with the narrow gaps their affinities came out 0.4 to 0.6 eV too large, while wide-gap BN's ionisation energy was 1.5 eV too small. Those tests were all without HSE06."}, "notes": ["The layer's gap and levels depend on the Hubbard U, and on the program: in our tests on three such layers, two programs' gaps differed by 0.03 to 0.5 eV.", "The layer's other figures leave out spin–orbit coupling.", "The free layer keeps the order of spins that it has within the crystal, and no other was tried.", "The shortest contact between the crystal's layers is I–I.", "The layer was relaxed with about 14 Å of vacuum between its images, keeping its symmetry, and wasn't tested for distortions or unstable vibrations. Its cell is converged to about 0.3% by its stress, with any steps made between relaxations in fixed cells.", "The space group and the ground state are the bulk crystal's, as are the sizes of the errors in the later notes, though their warnings about the method hold for the layer too.", "The remaining notes are on the crystal's structure and ground state.", "In our tests on five chlorides and bromides, the gap in r²SCAN with a U was up to 1.5 eV too narrow.", "With spin–orbit coupling a gap in r²SCAN+U+rVV10 is usually too narrow, so it needn't be nearer the real one than the gap without.", "r²SCAN+U+rVV10 can choose the wrong magnetic order, or give one to a crystal that really has none."], "caution": "Some of these results are doubtful; see the notes after them.", "structure": {"free_layer": {"layer_group_in_its_standard_setting": "p312", "cell": {"a": 7.251, "b": 7.251, "gamma": 120.0}, "columns": ["element", "x", "y", "height_Å", "moment_within_its_sphere_μB"], "atoms": [["Y", 0.3333, 0.6667, 0.0, 0.01], ["Cr", 0.0, 0.0, 0.0, 3.21], ["I", 0.0008, 0.6937, -1.654, -0.05], ["I", 0.3063, 0.3071, -1.654, -0.05], ["I", 0.6929, 0.9992, -1.654, -0.05], ["I", 0.0008, 0.3071, 1.654, -0.05], ["I", 0.3063, 0.9992, 1.654, -0.05], ["I", 0.6929, 0.6937, 1.654, -0.05]], "relaxed_in": "r²SCAN+U+rVV10 (U = 1 eV on Cr)"}, "bulk_crystal": {"cell": {"a": 7.235, "b": 12.521, "c": 7.213, "beta": 109.17}, "sites": [["Y", "2a", 0, 0, 0], ["Cr", "2a", 0, 0.3327, 0], ["I", "4c", 0.233, 0.1791, 0.246], ["I", "4c", 0.2303, 0.3317, 0.7613], ["I", "4c", 0.2322, 0.487, 0.2431]], "relaxed_in": "r²SCAN+U+rVV10 (U = 1 eV on Cr)", "starting_structure": "a calculated one from the Open Quantum Materials Database"}}, "values": {"exfoliation_energy_meV_per_Å2": 12.1, "exfoliation_energy_meV_per_atom": 68, "exfoliation_energy_from_a_better_stacking_meV_per_Å2": 12.3, "layer_band_gap_eV": 1.51, "layer_gap_is_direct": null, "layer_least_direct_gap_within_one_spin_eV": 1.61, "layer_least_direct_gap_at": "Γ", "layer_band_gap_hse06_eV": 2.17, "layer_band_gap_with_spin_orbit_eV": 1.19, "layer_ionisation_energy_eV": 6.49, "layer_electron_affinity_eV": 4.98, "layer_magnetic_order": "ferromagnetic", "layer_net_moment_μB_per_formula_unit": 3.0, "layer_thickness_between_outermost_nuclei_Å": 3.31, "layer_strain_when_freed_percent": {"least": 0.2, "greatest": 0.3}, "layer_spacing_in_the_crystal_Å": 6.81, "shortest_contact_between_layers_Å": 4.13}, "ground_state": {"method": "r²SCAN+U+rVV10", "program": "dft", "energy_above_hull_meV_per_atom": 28, "magnetic_order": "ferromagnetic", "kind_of_order_is_decided_in_this_method": false}, "notes_on_the_results": {"notes": ["By an estimate from runs of rigid layers, the crystal would gain 0.3 meV/Å² by sliding its layers to another stacking.", "The layer's gap comes out indirect, with its valence top at Γ and its conduction bottom at a point 0.6 of the way from Γ to K, but by under 0.1 eV, too little for the method to settle.", "In HSE06, by the DFT code, at the same positions and without spin–orbit coupling, the layer's gap is 2.17 eV. The crystal's gap in HSE06 is 1.89 eV.", "In the DFT code's r²SCAN+U+rVV10, the layer's gap is 1.19 eV with spin–orbit coupling and 1.51 eV without. The run with the coupling was started with the spins along the layer's normal.", "The remaining notes are on the crystal's structure and ground state.", "The magnetic order is undecided, since the lowest states are too close to rank with confidence.", "The gap depends on the order: in r²SCAN+U+rVV10 and on the same k-points, another state, with opposed spins and no net moment, has a gap that is 0.19 eV wider."]}, "run_times": {"this_property": ["r²SCAN+U+rVV10 single point, 6 runs (8 atoms, spin-polarised): from 38 s (16 k-points, cell with vacuum) to 64 s (4×4×4 k-mesh) on 4 vCPUs (Intel Xeon), summing to 5.2 min.", "r²SCAN+U+rVV10 single point, 3 runs (8 atoms, 4×4×4 k-mesh, spin-polarised): 8 to 26 s each on 16 vCPUs, summing to 59 s.", "r²SCAN+U+rVV10 relaxation in a fixed cell, 4 runs (8 atoms, 16 k-points, spin-polarised, cell with vacuum): from 9 s (4 steps) to 19 s (5 steps) on 16 vCPUs, summing to 57 s.", "r²SCAN+U+rVV10 single point with band energies, 5 runs (8 atoms, spin-polarised, cell with vacuum): from 25 s to 33 s (both of those: 16 k-points, bands at 31 k-points) on 16 vCPUs, summing to 2.4 min.", "HSE06 single point with band energies (8 atoms, 12 k-points, bands at 2 k-points, spin-polarised, cell with vacuum): 70 s on 32 vCPUs (Intel Xeon).", "HSE06 single point with band energies (8 atoms, 3×3×3 k-mesh, bands at 5 k-points, spin-polarised): 1.8 min on 16 vCPUs (Intel Xeon).", "r²SCAN+U+rVV10+SOC single point with band energies, 2 runs (8 atoms, 12 k-points, cell with vacuum): 48 s (bands at 10 k-points) and 59 s (with a search for the band edges over many further k-points) on 16 vCPUs (Intel Xeon).", "Together these used 3.1 vCPU-hours."]}}